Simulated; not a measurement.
{"property": "core-level binding energies and their shifts (XPS)", "surface": "bare cubic TaN(100), distorted", "species": "SiMe3(NHSiMe3) (hexamethyldisilazane), after a reaction on the surface. It is split into C3H10NSi (bonded to the surface's Ta) and C3H9Si (bonded to the surface's Ta). Within the adsorbate 1 Si–N bond opened.", "series": ["Core levels of the products of the adsorption of trimethylsilyl compounds, Me3SiX, on bare cubic TaN(100), distorted, changing the group X", "Core levels of the products of the adsorption of SiMe3(NHSiMe3) on the bare (100) faces of cubic nitrides and carbides, changing the compound"], "slab": "The slab was cut from the bulk crystal, with 3 atomic layers. The lowest is held at the bulk's places. The best arrangements from annealing with the learned potential PET-MAD-S were at most 0.01 eV lower in DFT. Here its cell has 48 Ta, 49 N, 2 Si, 6 C and 19 H in all, on 1.54 nm², which makes 0.65 of the added species per nm². Real cubic TaN has vacancies. This perfect, thin slab distorts, which lifts one top N in four and lowers the energy by about 0.17 eV for each top Ta. That pattern is this cell's, not a measured one, and an adsorbate can change it. The clean face is metastable, as a rearranged form of a slab of 64 atoms lies about 0.9 eV lower in r²SCAN+rVV10.", "definition": "A binding energy is the energy that takes one electron out of that atom's core shell, with the other electrons relaxed and the nuclei held, as in the main line of an X-ray photoelectron spectrum (XPS). It counts from the Fermi level. For a shift from a gas, the clean face's work function is added. A shift is this line less the other, so that a positive one is a higher binding energy. Its initial-state part is the change in the depth of the shell's Kohn–Sham level without a hole, and its final-state part is the rest, which is negative where the hole is better screened. Satellites, multiplets and vibrations are left out.", "method": "Plane-wave PAW DFT in VASP 6.6.1, in r²SCAN, RPBE and PBEsol, all on that one structure, with a cutoff of 450 eV, real-space projectors, Gaussian smearing of 0.15 eV, a Γ-centred 3×3 mesh, and the Coulomb kernel cut off across the vacuum. The PAW files are Ta_pv, N_GW, Si_GW, C and H. Each energy is the difference of two self-consistent total energies, with and without the hole (ΔSCF). The hole is spherical and has no spin, and the rest of the core is frozen. The runs have no spin. The electron goes to the Fermi level. Our own classical correction, for a charge and its mirror image with the calculated dipole, takes out the repulsion of the hole's periodic images. Charges are Bader's, from critic2, and count the hole's own. They're only a rough guide to a shift, since a hole makes its atom's basin swell, and the border between two atoms of one element moves easily. So a species' gain of Bader electrons overstates what the hole draws from the slab, most of all where its atom is bonded to the surface. A bond here is a distance within about 0.4 Å of the sum of two covalent radii. For H that is 0.3 Å, so a line's fragment may be named without an H that bridges to the surface.", "scale": "The calculation gives only differences, so each functional is made to match one measured line of each element, which no shift depends on: Si 2p3/2 at 107.1 eV in SiH4 gas (our estimate from the 107.3 eV that Ozaki et al., 2016 give for Si 2p, which we take for the doublet's centre); N 1s at 405.52 eV in NH3 gas (as given by Jana and Herbert, 2023); C 1s at 290.84 eV in CH4 gas (as given by Wang and Chong, 2025); Ta 4f7/2 at 21.6 eV from the Fermi level in tantalum (as given by the X-Ray Data Booklet).", "known_errors": "Our lab check was on faces of metals, clean and with atoms or small molecules. r²SCAN missed 19 measured shifts of the substrate's own top atoms by 0.07 eV on average, or 20% of their mean size (RPBE by 0.06 eV and PBEsol by 0.06 eV), and by 0.1 at most, and had the right sign in 15 of the 15 of 0.2 eV or more. It missed 34 binding energies by 0.20 eV on average, or 0.05% (RPBE by 0.26 eV and PBEsol by 0.27 eV), and by 0.7 at most. In a change of those from one species or surface to another it missed by 0.29 eV, or 23% of the changes' mean size. That met our own marks. It had no case like this one, with such a species on this sort of substrate, so these values' errors may be larger. The scale of Ta is set in a metallic crystal, and carries over to other materials less well. On such scales r²SCAN's binding energies of gases were off from measurements by -0.1 to +0.1 eV for Sn, -1.2 to -0.3 eV for Ti, -1.1 to -0.3 eV for Cr, +0.3 to +0.4 eV for Fe and +0.2 to +0.9 eV for Co (at most 0.3%), and no other element was tested. A distance between such a line and another element's has that error too, and shifts between like compounds should be surer. On the molecules by which we chose the PAW files, r²SCAN's shifts differed on average from those of all-electron PySCF, whose whole core relaxes, by 0.18 eV for Si (7%; 6 molecules; 0.11 eV in the final-state part alone), 0.04 eV for N (1%; 8 molecules; 0.02 eV in the final-state part alone), 0.05 eV for C (1%; 10 molecules; 0.03 eV in the final-state part alone) and 0.19 eV for Ta (6%; 3 molecules; 0.07 eV in the final-state part alone). In tests on Al, Cu or Ru, a line moved by 0.02 eV on average and 0.07 at most with the holes twice as far apart, at the same coverage (6 holes, in PBEsol); by 0.01 eV on average and 0.02 at most with a finer k-mesh (6 holes, in PBEsol); by 0.04 eV on average and 0.14 at most with a cutoff of 600 eV and exact projectors (6 holes, in r²SCAN). At the top of a tall species the holes' distance moved one by 0.11 eV. No thicker slab of a metal was tested. No shift of a surface species from a free molecule was checked against measurements, and such a one also has the error of the face's vacuum level. The lines are for this coverage, and include the field of the species in the other cells. In three PBEsol tests outside metals, a quarter of the coverage moved a line by 0.14 to 0.37 eV, or 14 to 27% of the species' change to the vacuum level. A line also depends on its structure: bonds 0.02 Å shorter moved one molecule's Hf 4f by 0.22 eV.", "substrate": {"about": "Its own lines are of a hole in a supercell of 128 atoms of the bulk crystal, at the slab's calculated lattice. The scales' crystals have lattices of their own, so even a pure metal's line can differ a little from the one that sets its scale.", "doubt": "Ta's levels in the clean slab's middle lie 0.8 eV higher than the bulk's, from the Fermi level in r²SCAN. So the slab is probably too thin, or too distorted, and its lines and shifts may be off by as much.", "binding_energy_eV": {"Ta 4f7/2": {"r²SCAN": 24.02, "RPBE": 23.92, "PBEsol": 23.89}, "N 1s": {"r²SCAN": 398.42, "RPBE": 398.45, "PBEsol": 398.64}}, "clean_face's_work_function_eV": {"r²SCAN": 3.28, "RPBE": 3.18, "PBEsol": 3.49}, "work_function_with_the_species_in_r²SCAN_eV": 3.23}, "lines": [{"line": "Si 2p3/2", "atom": "Si1", "which_is": "Si in C3H9Si, bonded to 3 C, and to Ta of the surface", "atoms_like_it_with_itself": 1, "bond_lengths_ang": {"C": [1.89, 1.9, 1.92], "surface Ta": [2.67]}, "height_over_the_clean_face's_outermost_heavy_atom_ang": 2.0, "binding_energy_eV": {"r²SCAN": 99.68, "RPBE": 99.68, "PBEsol": 99.67}, "shifts": [{"from": "free SiMe3(NHSiMe3)'s Si bonded to N and 3 C", "eV": {"r²SCAN": -2.94, "RPBE": -2.94, "PBEsol": -2.73}, "initial-state_part_in_r²SCAN_eV": -0.57, "final-state_part_in_r²SCAN_eV": -2.37}], "in_r²SCAN": {"bader_charge_without_and_with_the_hole_e": [1.8, 1.13], "species'_gain_of_bader_electrons_with_the_hole": 0.66, "correction_for_the_hole's_images_already_included_eV": -0.03}}, {"line": "N 1s", "atom": "N2", "which_is": "N in C3H10NSi, bonded to H and Si, and to Ta of the surface", "atoms_like_it_with_itself": 1, "bond_lengths_ang": {"H": [1.02], "Si": [1.72], "surface Ta": [2.02]}, "height_over_the_clean_face's_outermost_heavy_atom_ang": 1.6, "binding_energy_eV": {"r²SCAN": 397.29, "RPBE": 397.26, "PBEsol": 397.32}, "shifts": [{"from": "the substrate's own line", "eV": {"r²SCAN": -1.13, "RPBE": -1.19, "PBEsol": -1.31}, "initial-state_part_in_r²SCAN_eV": -2.29, "final-state_part_in_r²SCAN_eV": 1.16}, {"from": "free SiMe3(NHSiMe3)'s N bonded to H and 2 Si", "eV": {"r²SCAN": -2.54, "RPBE": -2.58, "PBEsol": -2.38}, "initial-state_part_in_r²SCAN_eV": -0.03, "final-state_part_in_r²SCAN_eV": -2.51}], "in_r²SCAN": {"bader_charge_without_and_with_the_hole_e": [-1.72, -1.45], "species'_gain_of_bader_electrons_with_the_hole": 0.51, "correction_for_the_hole's_images_already_included_eV": -0.02}}, {"line": "C 1s", "atom": "C3", "which_is": "C in C3H10NSi, bonded to 3 H and Si, and to Ta of the surface", "atoms_like_it_with_itself": 1, "bond_lengths_ang": {"H": [1.09, 1.1, 1.1], "Si": [1.89], "surface Ta": [2.86]}, "height_over_the_clean_face's_outermost_heavy_atom_ang": 2.2, "binding_energy_eV": {"r²SCAN": 284.92, "RPBE": 284.85, "PBEsol": 284.77}, "shifts": [{"from": "free SiMe3(NHSiMe3)'s C bonded to 3 H and Si", "eV": {"r²SCAN": -1.39, "RPBE": -1.52, "PBEsol": -1.38}, "initial-state_part_in_r²SCAN_eV": 0.8, "final-state_part_in_r²SCAN_eV": -2.19}], "in_r²SCAN": {"bader_charge_without_and_with_the_hole_e": [-0.73, -1.41], "species'_gain_of_bader_electrons_with_the_hole": 0.44, "correction_for_the_hole's_images_already_included_eV": -0.03}}, {"line": "Si 2p3/2", "atom": "Si4", "which_is": "Si in C3H10NSi, bonded to N and 3 C", "atoms_like_it_with_itself": 1, "bond_lengths_ang": {"N": [1.72], "C": [1.87, 1.87, 1.89]}, "height_over_the_clean_face's_outermost_heavy_atom_ang": 2.7, "binding_energy_eV": {"r²SCAN": 101.16, "RPBE": 101.09, "PBEsol": 100.99}, "shifts": [{"from": "free SiMe3(NHSiMe3)'s Si bonded to N and 3 C", "eV": {"r²SCAN": -1.45, "RPBE": -1.54, "PBEsol": -1.41}, "initial-state_part_in_r²SCAN_eV": 0.25, "final-state_part_in_r²SCAN_eV": -1.7}], "in_r²SCAN": {"bader_charge_without_and_with_the_hole_e": [2.88, 2.21], "species'_gain_of_bader_electrons_with_the_hole": 0.45, "correction_for_the_hole's_images_already_included_eV": -0.07}}, {"line": "C 1s", "atom": "C5", "which_is": "C in C3H9Si, bonded to 3 H and Si", "atoms_like_it_with_itself": 2, "bond_lengths_ang": {"H": [1.09, 1.09, 1.1], "Si": [1.89]}, "height_over_the_clean_face's_outermost_heavy_atom_ang": 3.1, "binding_energy_eV": {"r²SCAN": 284.45, "RPBE": 284.43, "PBEsol": 284.33}, "shifts": [{"from": "free SiMe3(NHSiMe3)'s C bonded to 3 H and Si", "eV": {"r²SCAN": -1.86, "RPBE": -1.95, "PBEsol": -1.82}, "initial-state_part_in_r²SCAN_eV": -0.01, "final-state_part_in_r²SCAN_eV": -1.85}], "in_r²SCAN": {"bader_charge_without_and_with_the_hole_e": [-0.73, -1.39], "species'_gain_of_bader_electrons_with_the_hole": 0.52, "range_of_the_like_atoms'_initial-state_shifts_from_this_one_eV": [0.0, 0.12], "correction_for_the_hole's_images_already_included_eV": -0.06}}, {"line": "C 1s", "atom": "C6", "which_is": "C in C3H9Si, bonded to 3 H and Si", "atoms_like_it_with_itself": 1, "bond_lengths_ang": {"H": [1.1, 1.1, 1.1], "Si": [1.92]}, "height_over_the_clean_face's_outermost_heavy_atom_ang": 2.2, "binding_energy_eV": {"r²SCAN": 284.55, "RPBE": 284.48, "PBEsol": 284.41}, "shifts": [{"from": "free SiMe3(NHSiMe3)'s C bonded to 3 H and Si", "eV": {"r²SCAN": -1.76, "RPBE": -1.89, "PBEsol": -1.74}, "initial-state_part_in_r²SCAN_eV": 0.47, "final-state_part_in_r²SCAN_eV": -2.23}], "in_r²SCAN": {"bader_charge_without_and_with_the_hole_e": [-0.65, -1.39], "species'_gain_of_bader_electrons_with_the_hole": 0.49, "correction_for_the_hole's_images_already_included_eV": -0.03}}, {"line": "C 1s", "atom": "C7", "which_is": "C in C3H10NSi, bonded to 3 H and Si", "atoms_like_it_with_itself": 2, "bond_lengths_ang": {"H": [1.09, 1.09, 1.09], "Si": [1.87]}, "height_over_the_clean_face's_outermost_heavy_atom_ang": 4.3, "doubt": "With a hole in every cell the work function is under 2 eV, so the species probably draws too many electrons. In one such test, putting the holes twice as far apart cut those by 30%, and the line by 0.11 eV. The hole draws much of an electron from the slab, although it lies over 4 Å above the surface. That state may be weak in a spectrum, whose main line would then lie higher.", "binding_energy_eV": {"r²SCAN": 285.27, "RPBE": 285.2, "PBEsol": 285.12}, "shifts": [{"from": "free SiMe3(NHSiMe3)'s C bonded to 3 H and Si", "eV": {"r²SCAN": -1.04, "RPBE": -1.18, "PBEsol": -1.03}, "initial-state_part_in_r²SCAN_eV": 0.18, "final-state_part_in_r²SCAN_eV": -1.22}], "in_r²SCAN": {"bader_charge_without_and_with_the_hole_e": [-0.72, -1.42], "species'_gain_of_bader_electrons_with_the_hole": 0.55, "range_of_the_like_atoms'_initial-state_shifts_from_this_one_eV": [0.0, 0.05], "correction_for_the_hole's_images_already_included_eV": -0.1}}, {"line": "Ta 4f7/2", "atom": "Ta8", "which_is": "surface Ta bonded to 5 N, and to N of the species", "atoms_like_it_with_itself": 1, "bond_lengths_ang": {"N": [2.18, 2.21, 2.26, 2.32, 2.34], "species N": [2.02]}, "height_over_the_clean_face's_outermost_heavy_atom_ang": -0.5, "binding_energy_eV": {"r²SCAN": 24.11, "RPBE": 23.93, "PBEsol": 23.88}, "shifts": [{"from": "the substrate's own line", "eV": {"r²SCAN": 0.09, "RPBE": 0.01, "PBEsol": -0.01}, "initial-state_part_in_r²SCAN_eV": -0.01, "final-state_part_in_r²SCAN_eV": 0.1}], "in_r²SCAN": {"bader_charge_without_and_with_the_hole_e": [2.13, 1.62], "correction_for_the_hole's_images_already_included_eV": 0.0}}, {"line": "Ta 4f7/2", "atom": "Ta9", "which_is": "surface Ta bonded to 5 N, and to Si of the species", "atoms_like_it_with_itself": 1, "bond_lengths_ang": {"N": [2.18, 2.2, 2.24, 2.28, 2.3], "species Si": [2.67]}, "height_over_the_clean_face's_outermost_heavy_atom_ang": -0.6, "binding_energy_eV": {"r²SCAN": 23.67, "RPBE": 23.52, "PBEsol": 23.47}, "shifts": [{"from": "the substrate's own line", "eV": {"r²SCAN": -0.35, "RPBE": -0.4, "PBEsol": -0.42}, "initial-state_part_in_r²SCAN_eV": -0.44, "final-state_part_in_r²SCAN_eV": 0.09}], "in_r²SCAN": {"bader_charge_without_and_with_the_hole_e": [1.79, 1.22], "correction_for_the_hole's_images_already_included_eV": 0.0}}, {"line": "Ta 4f7/2", "atom": "Ta10", "which_is": "surface Ta bonded to 5 N, and to C of the species", "atoms_like_it_with_itself": 1, "bond_lengths_ang": {"N": [2.14, 2.19, 2.2, 2.2, 2.32], "species C": [2.86]}, "height_over_the_clean_face's_outermost_heavy_atom_ang": -0.7, "binding_energy_eV": {"r²SCAN": 23.93, "RPBE": 23.8, "PBEsol": 23.77}, "shifts": [{"from": "the substrate's own line", "eV": {"r²SCAN": -0.09, "RPBE": -0.12, "PBEsol": -0.12}, "initial-state_part_in_r²SCAN_eV": -0.17, "final-state_part_in_r²SCAN_eV": 0.08}], "in_r²SCAN": {"bader_charge_without_and_with_the_hole_e": [1.84, 1.35], "correction_for_the_hole's_images_already_included_eV": 0.0}}], "agreement_of_the_functionals": {"shifts_whose_sign_they_agree_on": 9, "shifts_whose_sign_they_disagree_on": 0, "other_shifts_within_0.1_eV_of_zero_in_one_or_more": 2, "their_mean_span": "0.14 eV, or 10% of the shifts' mean size"}, "clean_face's_top_atoms'_binding_energies_in_r²SCAN_eV": ["N bonded to 5 Ta, 0.0 Å deep: 397.65", "Ta bonded to 5 N, 0.7 Å deep: 23.85", "N bonded to 5 Ta, 0.6 Å deep: 397.33"], "structure": {"about": "In Å, with z along the outward normal. The atoms with lines are numbered, and the rest of the species and the slab's nearest atoms follow.", "cell_ang": [[12.409, 0.0, 0.0], [0.0, 12.409, 0.0], [0.0, 0.0, 21.0]], "atoms": ["Si1 0.00 0.00 0.00", "N2 -0.02 -3.61 -0.49", "C3 0.02 -6.51 0.11", "Si4 -0.45 -4.77 0.70", "C5 -1.43 -0.62 1.07", "C6 -0.05 1.91 0.20", "C7 0.50 -4.40 2.26", "Ta8 -0.20 -3.54 -2.51", "Ta9 -0.18 -0.52 -2.61", "Ta10 -0.20 -6.80 -2.72", "C -2.28 -4.80 1.08", "H -2.87 -5.00 0.18", "H -2.53 -5.59 1.81", "H -2.63 -3.85 1.49", "H 0.96 -6.49 -0.44", "H -0.80 -6.97 -0.47", "H 0.17 -7.21 0.94", "H 0.29 -3.38 2.61", "H 1.58 -4.47 2.09", "H 0.24 -5.09 3.07", "C 1.63 -0.50 0.83", "H -1.03 2.31 -0.08", "H 0.74 2.40 -0.39", "H 0.13 2.23 1.23", "H -2.38 -0.19 0.72", "H -1.53 -1.70 1.02", "H -1.32 -0.34 2.13", "H 2.47 0.02 0.36", "H 1.85 -1.57 0.76", "H 1.64 -0.24 1.90", "H 0.37 -2.76 -0.10", "N -0.12 -6.50 -4.85", "N -1.76 -1.99 -2.37", "N -1.64 -5.17 -2.39", "N -1.80 -8.24 -2.32", "N -1.67 1.08 -2.42", "N 1.45 -8.26 -2.61", "N 1.48 -2.03 -2.62", "N 1.45 1.08 -2.63", "N -0.14 -0.33 -4.90", "N 1.46 -5.17 -2.65", "N -0.12 -3.75 -4.84", "Ta -0.22 -9.71 -2.73", "Ta -1.54 -8.24 -4.69", "Ta -1.53 -2.05 -4.70", "Ta 1.26 -8.24 -4.83", "Ta -3.12 -3.59 -2.74", "Ta -3.17 -6.64 -2.75", "Ta 1.25 -2.03 -4.79", "Ta -3.19 -0.45 -2.77", "Ta -1.81 -5.11 -4.70", "Ta -1.82 1.04 -4.72", "Ta 3.13 -6.58 -2.72", "Ta 3.11 -0.39 -2.72", "Ta 1.58 -5.12 -4.85"]}, "run_times": ["the ground state of a slab in VASP, in PBEsol and then RPBE and then r²SCAN (124 atoms): 2,899 s on 16 vCPUs (AMD EPYC).", "a core hole of a slab in VASP, in PBEsol and then RPBE and then r²SCAN, 10 runs (124 atoms): 2,062 to 3,738 s each on 16 vCPUs (AMD EPYC, Intel Xeon)."]}